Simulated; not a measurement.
{"formula": "GeNb2Te4", "space_group": "P2_1/c", "property": "band gap", "method": {"name": "HSE06, without phonons or spin–orbit coupling, but for the values that name the coupling", "program": "dft", "known_error": "In our tests on 27 semiconductors to which it gave under 1 eV, HSE06 missed the measured gap by 0.2 eV on average."}, "notes": ["HSE06's band edges were sought on its k-mesh, at points where the ground state's bands lie at or near their edges, and where its own levels pointed to a narrower gap. So a place that symmetry doesn't fix is usually taken from those bands, and is only rough.", "The change that spin–orbit coupling makes to the gap is from HSE06 made self-consistent with it.", "Coordinates of k are in the reciprocal axes of the conventional cell."], "caution": "The crystal's structure or ground state is in some doubt; see the notes after the results.", "structure": {"cell": {"a": 6.483, "b": 7.947, "c": 15.053, "beta": 107.4}, "sites": [["Ge", "4e", 0.25, 0.1253, 0.2495], ["Nb", "4e", 0.144, 0.715, 0.7499], ["Nb", "4e", 0.3558, 0.0344, 0.7503], ["Te", "4e", 0.0564, 0.011, 0.3813], ["Te", "4e", 0.1266, 0.5112, 0.3819], ["Te", "4e", 0.3733, 0.7387, 0.1185], ["Te", "4e", 0.4447, 0.241, 0.1182]], "relaxed_in": "r²SCAN+rVV10", "starting_structure": "a calculated one from the Materials Project"}, "values": {"band_gap_eV": 0.24, "gap_type": "indirect", "valence_top_at": "Γ", "conduction_bottom_at": "near k = (0, 0.25, 0)", "least_direct_gap_eV": 0.48, "least_direct_gap_at": "Γ", "band_gap_with_spin_orbit_eV": 0.22, "least_direct_gap_with_spin_orbit_eV": 0.45}, "ground_state": {"method": "r²SCAN+rVV10", "program": "dft", "energy_above_hull_meV_per_atom": 0, "band_gap_eV": 0.1, "band_gap_with_spin_orbit_eV": 0.09, "magnetic_order": "none"}, "notes_on_the_results": {"notes": ["At their nearest, the two edges' k-points lie 0.20 Å⁻¹ apart.", "The coupling changes the ground state's gap by at most a third, and on average narrows its direct gaps by under a third of the least one, so the bands are taken not to be inverted by it.", "The remaining notes are on the crystal's structure and ground state.", "The ground state's band edges weren't searched for again with spin–orbit coupling, so its gap with that may be too wide."]}, "run_times": {"this_property": ["HSE06 single point with band energies, 10 runs (28 atoms): from 45 s (16 k-points, bands at 3 k-points) to 2.0 min (9 k-points, bands at 7 k-points) on 32 vCPUs, summing to 13 min.", "HSE06 single point, 2 runs (28 atoms): 3.0 min (18 k-points) and 6.7 min (16 k-points) on 32 vCPUs.", "HSE06 single point (28 atoms, 9 k-points): 4.0 min on 16 vCPUs (Intel Xeon).", "HSE06+SOC single point with band energies, 4 runs (28 atoms, 18 k-points): from 23 min (bands at 12 k-points) to 38 min (bands at 7 k-points) on 16 vCPUs, summing to 2.0 h.", "Together these used 45 vCPU-hours."]}}